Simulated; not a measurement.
{"formula": "AgRuF6", "space_group": "F-43m", "property": "refractive index and optical absorption", "method": {"name": "r²SCAN by independent particles, moved to HSE06's gap, without excitons, local fields, phonons or spin–orbit coupling", "program": "dft", "known_error": "We have no test on magnets, and in our tests on 54 other crystals with direct gaps over 1.2 eV, it missed the refractive index measured below the gap by 3% on average."}, "notes": ["In a magnet one shift for all transitions is crude, and those within an ion's own shell, which colour many such crystals, are missing. Its magnetic order, with its orbitals, has less symmetry than the given structure, and so adds to any difference between polarisations. Domains, or warmth, would average that part out.", "The onsets share the error of HSE06's gap. In our one test on a magnet of a 4d or 5d metal HSE06's gap was about 2 eV wider than the measured one, and in 44 magnetic insulators of 3d metals it missed by 0.7 eV on average.", "The remaining notes are on the crystal's structure and ground state.", "r²SCAN can choose the wrong magnetic order, or give one to a crystal that really has none."], "caution": "Some of these results are doubtful; see the notes after them.", "values": {"refractive_index_at_long_wavelengths": 1.74, "electronic_permittivity": 3.02, "refractive_index_at_589_nm": 1.8, "abbe_number": 13, "onset_of_direct_absorption_at_1_per_μm_eV": 3.17, "onset_above_band_gap_eV": 0.12, "onset_of_direct_absorption_at_10_per_μm_eV": 3.26, "direct_absorption_at_589_nm_per_μm": 0, "efficiency_of_an_ideal_solar_cell_0.5_μm_thick_by_direct_absorption_percent": 2.9}, "structure": {"cell": {"a": 7.846}, "sites": [["Ag", "4a", 0, 0, 0], ["Ru", "4c", 0.25, 0.25, 0.25], ["F", "24g", 0.488, 0.25, 0.25]], "relaxed_in": "r²SCAN", "starting_structure": "a calculated one from the Open Quantum Materials Database"}, "ground_state": {"method": "r²SCAN", "program": "dft", "energy_above_hull_meV_per_atom": 69, "magnetic_order": "antiferromagnetic"}, "notes_on_the_results": {"notes": ["Every transition is moved up by 1.40 eV, which makes the least direct gap 3.13 eV, as in HSE06. The band gap in HSE06 is 3.05 eV, and without phonons nothing is absorbed between the two.", "The transition across r²SCAN's least direct gap is weak: its Kane energy 2|p|²/m is 0.03 eV, as a mean over polarisations. That is summed over the 2 transitions within about 0.03 eV of the lowest. The first transition at that point whose mean Kane energy is 1 eV or more lies 2.36 eV higher.", "The polarisations' onsets lie close together: their spread, from where one reaches 1 per μm to where all do, is 0.05 eV.", "Up to 10 eV, the mean ε₂, smoothed by 0.1 eV, has 5 peaks, of which the lowest in energy and the most prominent are 1.6 at 3.4 eV, 5.4 at 5.8 eV, 1.5 at 6.8 eV and 4.9 at 9.0 eV.", "Sunlight (AM1.5G) offers 1.6 mA/cm² above the band gap of 3.05 eV, of which a film 500 nm thick on a mirror, with no reflection at its front, absorbs 1.2 by direct transitions. With only the radiative loss of a perfect absorber with that gap, a film's efficiency would be 2.9%.", "The order of its spins splits polarisations that the given structure makes alike, so the spread of the onsets is unsure, and the birefringence may owe something to that order.", "The remaining notes are on the crystal's structure and ground state.", "The crystal lies 69 meV per atom above another structure of this formula, one from Alexandria in space group R-3.", "In its magnetic order, a distortion strains the crystal by up to 0.2%, which is averaged out in the structure that is given.", "Without a U, the gap in r²SCAN of a compound with moments on an open d shell can be several times too narrow.", "The ground state leaves out spin–orbit coupling, which is strong on Ru, and can change or remove the moments, and with them the order and any gap."]}, "run_times": {"this_property": ["HSE06 single point with band energies (16 atoms, 32 k-points, bands at 1 k-point, spin-polarised): 32 s on 16 vCPUs (Intel Xeon).", "r²SCAN single point with independent-particle optics (16 atoms, 216 k-points, 138 bands, k·p interpolation between the k-points, spin-polarised): 33 s on 16 vCPUs (Intel Xeon).", "r²SCAN single point with independent-particle optics (16 atoms, 216 k-points, 1 k-point for the optics, 34 empty bands, spin-polarised): 83 s on 16 vCPUs (Intel Xeon).", "Together these used 39 vCPU-minutes."]}}